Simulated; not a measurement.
{"formula": "InSe2", "space_group": "C2/m", "property": "band gap under pressure", "method": {"name": "r²SCAN+rVV10, from cells of slightly less and more volume with the shape and atoms relaxed, at 0 K", "program": "dft", "known_error": "In our tests of r²SCAN on nine mostly stiff crystals without moments, the gap's dE/d ln V was on average 1.0 eV from the measured one and its dE/dP 7 meV per GPa, though a soft crystal's error per GPa can be many times that."}, "notes": ["Its molecules, chains or layers are only weakly bound to one another, so the modulus, and any slope per GPa, is rough."], "caution": "Some of these results are doubtful; see the notes after them.", "values": {"gap_slope_with_pressure_meV_per_GPa": -5.4, "gap_slope_with_log_volume_eV": 0.17, "least_direct_gap_slope_with_log_volume_eV": 3.45, "hydrostatic_bulk_modulus_GPa": 30.7}, "structure": {"cell": {"a": 7.285, "b": 3.909, "c": 11.072, "beta": 96.51}, "sites": [["In", "4i", 0.0213, 0, 0.2512], ["Se", "4i", 0.3174, 0, 0.866], ["Se", "4i", 0.4055, 0, 0.4062]], "relaxed_in": "r²SCAN+rVV10", "starting_structure": "a calculated one from the Alexandria database"}, "ground_state": {"method": "r²SCAN+rVV10", "program": "dft", "energy_above_hull_meV_per_atom": 49, "band_gap_eV": 0.49, "magnetic_order": "none"}, "notes_on_the_results": {"notes": ["With 2% less and more volume (steps of 0.02 in ln V), and the shape and atoms relaxed, the pressure changes by +0.68 and −0.55 GPa, which is a bulk modulus of 30.7 GPa. Each 1% of volume changes a by 0.19%, b by 0.16% and c by 0.65%, and the angles too.", "The r²SCAN+rVV10 gap changes by −2 meV when squeezed and by +5 meV when stretched, so dE/d ln V is 0.17 eV and dE/dP is −5.4 meV per GPa. The two sides differ, so that slope is rough.", "The least direct gap changes by −71 meV when squeezed and by +67 meV when stretched, so its dE/d ln V is 3.45 eV and its dE/dP is −112.4 meV per GPa.", "A slope of under 1 eV in the volume is within the method's error, so even its sign is unsure.", "The remaining notes are on the crystal's structure and ground state.", "In r²SCAN+rVV10, a gap as narrow as this crystal's is often half the real one, or less."]}, "run_times": {"this_property": ["r²SCAN+rVV10 relaxation in a fixed cell, 9 runs (6 atoms, 288 k-points): from 7 s (1 step) to 23 s (7 steps) on 16 vCPUs (AMD EPYC), summing to 2.2 min.", "r²SCAN+rVV10 single point with band energies, 3 runs (6 atoms, bands at 50 k-points): from 14 s (144 k-points) to 18 s (192 k-points) on 4 vCPUs (AMD EPYC), summing to 47 s.", "Together these used 39 vCPU-minutes."]}}